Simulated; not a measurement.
{"formula": "C12H16CdN2O10", "space_group": "P-1", "property": "Bader charges", "method": {"name": "r²SCAN+rVV10, with Bader's analysis of the density", "program": "our DFT code", "known_error": "In our tests on over 100 crystals, our DFT code's and VASP's mean charges of an element differed by 0.01 e in the median, and by about 0.3 e at most, in perchlorates, where our DFT code's match a calculation with all the electrons."}, "notes": ["Sites are numbered by element in the order of the structure's list, and are given only where an element's atoms differ by 0.05 e or more.", "A Bader charge is not an oxidation state: in a salt it's usually smaller, and in an alloy it also counts how the atoms share the space.", "Our own script averages the atoms' charges, and gives any maximum of the density on a bond between two like atoms of a non-metal or metalloid to those atoms.", "The remaining notes are on the crystal's structure and ground state.", "In a crystal of molecules, the gap in r²SCAN+rVV10 was typically 35 to 45% narrower than by G₀W₀ in our tests."], "values": {"mean_charges_e": {"N": -1.35, "H": 0.45, "Cd": 1.38, "C": 0.57, "O": -1.26}, "charges_of_unlike_sites_e": {"H1": 0.14, "H2": 0.65, "H3": 0.09, "H4": 0.64, "H5": 0.62, "H6": 0.12, "H7": 0.64, "H8": 0.66, "C1": -0.01, "C2": 0.54, "C3": -0.01, "C4": 1.75, "C5": 0.57, "C6": 0.58}, "mean_basin_volumes_Å3": {"N": 13.2, "H": 3.1, "Cd": 14.8, "C": 8.3, "O": 17.2}}, "structure": {"cell": {"a": 7.212, "b": 7.074, "c": 8.828, "alpha": 72.55, "beta": 66.47, "gamma": 62.5}, "sites": [["N", "2i", 0.0575, 0.8606, 0.2548], ["H", "2i", 0.1655, 0.6597, 0.6815], ["H", "2i", 0.2291, 0.2318, 1.0092], ["H", "2i", 0.2535, 0.1378, 0.6204], ["H", "2i", 0.2616, 0.5534, 1.0028], ["H", "2i", 0.3096, 0.2206, 0.8167], ["H", "2i", 0.3727, 0.8541, 0.1499], ["H", "2i", 0.3964, 0.6681, 0.8373], ["H", "2i", 0.5184, 0.7117, 0.518], ["Cd", "1a", 0, 0, 0], ["C", "2i", 0.0612, 0.2539, 0.4526], ["C", "2i", 0.0966, 0.1762, 0.6075], ["C", "2i", 0.1377, 0.7138, 0.5607], ["C", "2i", 0.2365, 0.3037, 0.3029], ["C", "2i", 0.2514, 0.823, 0.2647], ["C", "2i", 0.297, 0.7537, 0.4161], ["O", "2i", 0.2074, 0.3544, 0.1628], ["O", "2i", 0.2622, 0.1446, 0.9266], ["O", "2i", 0.2487, 0.6734, 0.9106], ["O", "2i", 0.4014, 0.2956, 0.3276], ["O", "2i", 0.4969, 0.7287, 0.4091]], "relaxed_in": "r²SCAN+rVV10", "starting_structure": "a measured one from the Crystallography Open Database"}, "ground_state": {"method": "r²SCAN+rVV10", "program": "our DFT code", "energy_above_hull_meV_per_atom": 151, "magnetic_order": "none"}, "notes_on_the_results": {"notes": ["The remaining notes are on the crystal's structure and ground state.", "Its volume ends 6% smaller than in the measured structure from which it began. The calculation leaves out thermal and zero-point expansion."]}, "run_times": {"this_property": ["Our DFT code, r²SCAN+rVV10 single point with Bader charges (41 atoms, 120 k-points): 29 s on 16 vCPUs (Intel Xeon)."]}}